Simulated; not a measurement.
{"formula": "Cu5Au6Zn", "space_group": "Immm", "property": "relaxed structure and formation energy", "method": {"name": "r²SCAN", "program": "our DFT code", "known_error": "On alloys and other crystals with few anions or none in our tests, it missed measured formation enthalpies by 0.05 eV per atom and volumes by 1.5% on average. Its competing phases and elements may have used any of our builds. Put on one zero, their energies agreed within 0.13 meV per atom in nine of ten, but about one magnetic run in fifty ended in another state."}, "notes": ["A learned potential took the relaxation's first steps, and DFT finished it. No distortion of lower symmetry was looked for, except any that an order of spins or orbitals brings, so the crystal may be unstable against one.", "The values with spin–orbit coupling rest on a further run, with no atom moved. All the others leave it out. In our tests on six compounds, our DFT code and VASP differed by 0.01 eV per atom on average in the coupling's effect on the formation energy.", "The hull is built from a list of measured and predicted phases of these elements, in the same method. Most of those were relaxed by a learned potential and then loosely by DFT, which in a few left the potential's cell as it was.", "In our tests the cohesive energies of 22 transition metals missed by 0.4 eV per atom on average, and a compound carries its elements' errors in proportion.", "The states at the Fermi level are averaged over about 0.1 eV.", "A label such as Cu1 counts that element's sites, in the structure's order.", "The formation energy is relative to fcc Cu, fcc Au and hcp Zn."], "values": {"formation_energy_eV_per_atom": -0.088, "energy_above_hull_meV_per_atom": 0, "cohesive_energy_eV_per_atom": 3.54, "band_gap_eV": 0.0, "states_at_fermi_level_per_eV_per_atom": 0.28, "unenhanced_sommerfeld_coefficient_mJ_per_K2_per_mol_of_atoms": 0.67, "density_g_per_cm3": 14.74, "volume_Å3_per_atom": 14.69, "magnetic_order": "none", "formation_energy_with_spin_orbit_eV_per_atom": -0.1, "band_gap_with_spin_orbit_eV": 0.0, "states_at_fermi_level_with_spin_orbit_per_eV_per_atom": 0.29, "dimensions_of_bonding": 3, "is_polar": false, "nearest_neighbours_Å": {"Cu–Au": 2.68, "Au–Zn": 2.7}, "neighbours": {"Cu1": "8 Au (4 at 2.68 and 4 at 2.69 Å) and 4 Cu at 2.91 Å [cuboctahedron]", "Cu2": "8 Au (2 at 2.68, 4 at 2.70 and 2 at 2.71 Å), 2 Cu at 2.89 Å and 2 Zn at 2.91 Å [cuboctahedron]", "Cu3": "8 Au at 2.69 Å and 4 Cu (2 at 2.89 and 2 at 2.91 Å) [cuboctahedron]", "Au1": "6 Cu (2 at 2.68, 2 at 2.69 and 2 at 2.71 Å), 2 Zn at 2.70 Å and 4 Au at 2.91 Å [cuboctahedron]", "Au2": "7 Cu (1 at 2.68, 4 at 2.69 and 2 at 2.70 Å), 1 Zn at 2.70 Å and 4 Au (2 at 2.90 and 2 at 2.91 Å) [cuboctahedron]", "Zn": "8 Au at 2.70 Å and 4 Cu at 2.91 Å [cuboctahedron]"}, "lowest_mixture_of_other_formulas": [{"formula": "CuAu", "space_group": "P4/mmm", "share_of_atoms": 0.667, "formation_energy_eV_per_atom": -0.055, "structure_is_from": "the Materials Project"}, {"formula": "CuAu2Zn", "space_group": "Fm-3m", "share_of_atoms": 0.333, "formation_energy_eV_per_atom": -0.153, "structure_is_from": "the Materials Project"}], "energy_above_that_mixture_meV_per_atom": 0}, "structure": {"cell": {"a": 4.107, "b": 6.963, "c": 12.329}, "sites": [["Cu", "2a", 0, 0, 0], ["Cu", "4i", 0, 0, 0.3328], ["Cu", "4j", 0.5, 0, 0.1676], ["Au", "4h", 0, 0.2526, 0.5], ["Au", "8l", 0, 0.2488, 0.1671], ["Zn", "2d", 0.5, 0, 0.5]], "relaxed_in": "r²SCAN", "before_relaxation": {"source": "a calculated one from the Alexandria database", "space_group": "Immm", "cell": {"a": 4.162, "b": 7.097, "c": 12.405}, "sites": [["Cu", "2a", 0, 0, 0], ["Cu", "4i", 0, 0, 0.3327], ["Cu", "4j", 0.5, 0, 0.1674], ["Au", "4h", 0, 0.2528, 0.5], ["Au", "8l", 0, 0.2486, 0.1671], ["Zn", "2d", 0.5, 0, 0.5]]}}, "notes_on_the_results": {"notes": ["Another structure of this formula, one from Alexandria in space group P2/m, lies 1 meV per atom above the crystal, which counts as a tie, and has nearly the same volume.", "No lower state came from starting with parallel spins."]}, "run_times": {"relaxation_and_ground_state": ["The learned potential PET-MAD, first guess at the structure, which DFT may not use (12 atoms): 10 s on 4 vCPUs (AMD EPYC).", "Our DFT code, r²SCAN single point, 5 runs (12 atoms): from 20 s (192 k-points, spin-polarised, light settings) to 62 s (480 k-points) on 4 vCPUs (Intel Xeon), summing to 2.7 min.", "Our DFT code, r²SCAN relaxation, 2 runs (12 atoms): 24 s (480 k-points, 4 steps) and 36 s (225 k-points, 11 steps) on 16 vCPUs (Intel Xeon).", "Our DFT code, r²SCAN single point with band energies (12 atoms, 240 k-points, bands at 192 k-points): 22 s on 16 vCPUs (Intel Xeon).", "Our DFT code, r²SCAN single point with density of states (12 atoms, 135 k-points, 1,080-point k-mesh for the density of states): 20 s on 16 vCPUs (Intel Xeon).", "Our DFT code, r²SCAN+SOC single point with density of states (12 atoms, 135 k-points, 1,080-point k-mesh for the density of states): 48 s on 16 vCPUs (Intel Xeon).", "Together these used 52 vCPU-minutes."]}}